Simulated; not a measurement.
{"formula": "Li2YPO", "space_group": "P4/mmm", "property": "relaxed structure and formation energy", "method": {"name": "r²SCAN", "program": "dft", "known_error": "On compounds other than oxides and halides in our tests, it missed measured formation enthalpies by 0.06 eV per atom and volumes by 1.6% on average. Its competing phases and elements may have used any of our builds. Put on one zero, their energies agreed within 0.13 meV per atom in nine of ten, but about one magnetic run in fifty ended in another state."}, "notes": ["A learned potential took the relaxation's first steps, and DFT finished it. No distortion of lower symmetry was looked for, except any that an order of spins or orbitals brings, so the crystal may be unstable against one.", "The hull is built from a list of measured and predicted phases of these elements, in the same method. Most of those were relaxed by a learned potential and then loosely by DFT, which in a few left the potential's cell as it was.", "In our tests the cohesive energies of 22 transition metals missed by 0.4 eV per atom on average, and a compound carries its elements' errors in proportion.", "The formation energy is relative to bcc Li, hcp Y (ferromagnetic in r²SCAN, unlike the real metal; the moments lower that metal by about 40 meV per Y atom), black P (measured enthalpies usually start from red P or else from white P, which lies higher) and O₂ molecules.", "Our list of phases has no other structure of this formula, so none was compared."], "caution": "Some of these results are doubtful; see the notes after them.", "values": {"formation_energy_eV_per_atom": -1.938, "energy_above_hull_meV_per_atom": 30, "cohesive_energy_eV_per_atom": 4.64, "band_gap_eV": 0.29, "gap_is_direct": true, "least_direct_gap_eV": 0.29, "density_g_per_cm3": 3.4, "volume_Å3_per_atom": 14.63, "magnetic_order": "none", "dimensions_of_bonding": 3, "is_polar": false, "nearest_neighbours_Å": {"Li–O": 2.0, "Y–O": 2.28, "Y–P": 2.83}, "neighbours": {"Li": "2 O at 2.00 Å (180° apart), 4 Li at 2.83 Å, 4 Y at 3.04 Å and 4 P at 3.04 Å [LiO₂P₄ octahedron, uneven bonds, angles 82 to 98°]", "Y": "2 O at 2.28 Å (180° apart) and 4 P at 2.83 Å [YO₂P₄ octahedron]", "P": "4 Y at 2.83 Å and 8 Li at 3.04 Å", "O": "4 Li at 2.00 Å and 2 Y at 2.28 Å"}, "lowest_mixture_of_other_formulas": [{"formula": "Li3YP2", "space_group": "P-3m1", "share_of_atoms": 0.4, "formation_energy_eV_per_atom": -1.161, "structure_is_by_analogy": true}, {"formula": "Y2O3", "space_group": "Ia-3", "share_of_atoms": 0.333, "formation_energy_eV_per_atom": -3.871, "structure_is_from": "the Materials Project"}, {"formula": "Li3P", "space_group": "P6_3/mmc", "share_of_atoms": 0.267, "formation_energy_eV_per_atom": -0.799, "structure_is_from": "the Materials Project"}], "energy_above_that_mixture_meV_per_atom": 30}, "structure": {"cell": {"a": 4.001, "c": 4.57}, "sites": [["Li", "2e", 0, 0.5, 0.5], ["Y", "1a", 0, 0, 0], ["P", "1c", 0.5, 0.5, 0], ["O", "1b", 0, 0, 0.5]], "relaxed_in": "r²SCAN", "before_relaxation": {"source": "a calculated one from the Alexandria database", "space_group": "P4/mmm", "cell": {"a": 3.996, "c": 4.586}, "sites": [["Li", "2e", 0, 0.5, 0.5], ["Y", "1a", 0, 0, 0], ["P", "1c", 0.5, 0.5, 0], ["O", "1b", 0, 0, 0.5]]}}, "notes_on_the_results": {"notes": ["With a gap as narrow as this crystal's, r²SCAN can put the wrong valley lowest, as it does in Ge.", "Through its 4 P and 2 O, Li shares faces with 4 Li and 4 Y, edges with 4 Li, and corners with 14 Li (Li–O/P–Li 124 to 180°) and 8 Y. Through its 4 P and 2 O, Y shares faces with 8 Li, edges with 4 Y, and corners with 16 Li and 6 Y (Y–O/P–Y 180°).", "No moments survive from a start with parallel spins.", "The band gap is direct, at Z. The valence bands are as high at Γ, to within 0.01 eV.", "In r²SCAN, a gap as narrow as this crystal's is often half the real one, or less."]}, "run_times": {"relaxation_and_ground_state": ["The learned potential PET-MAD, first guess at the structure, which DFT may not use (5 atoms): 11 s on 4 vCPUs (AMD EPYC).", "r²SCAN single point, 5 runs (5 atoms): from 5 s (150 k-points, spin-polarised, light settings) to 8 s (512 k-points) on 4 vCPUs (Intel Xeon), summing to 32 s.", "r²SCAN relaxation (5 atoms, 250 k-points, 5 steps): 12 s on 4 vCPUs (Intel Xeon).", "r²SCAN single point with band energies, 4 runs (5 atoms, 288 k-points): from 5 s (bands at 21 k-points) to 7 s (bands at 5 k-points) on 4 vCPUs (Intel Xeon), summing to 26 s.", "Together these used 5.4 vCPU-minutes."]}}